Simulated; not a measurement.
{"formula": "CaCoB14", "space_group": "Imma", "property": "effective masses", "method": {"name": "r²SCAN without spin–orbit coupling or phonons, as the bare bands' conductivity masses, averaged over each edge's carriers at 300 K", "program": "The DFT code and BoltzTraP2 26.3.1", "known_error": "We have no test on magnets, whose masses depend strongly on the functional."}, "notes": ["A carrier's mass is the harmonic mean over directions.", "The distance to the next band is the least at one k-point, among the states within 0.1 eV of the edge.", "The moments are held in their order, which a real crystal may have lost at 300 K. Another order, even of nearly the same energy, can halve or double a heavy mass.", "The remaining notes are on the crystal's structure and ground state.", "r²SCAN puts the magnetic metals Cr, Fe and Co too low in energy beside many of their compounds, so one that has been made can seem unstable, most of all where that element is among its competing phases.", "r²SCAN can choose the wrong magnetic order, or give one to a crystal that really has none."], "caution": "Some of these results are doubtful; see the notes after them.", "values": {"electron_mass_mₑ": 0.61, "electron_masses_by_direction_mₑ": {"along b": 0.36, "along c": 0.62, "along a": 2.0}, "electron_density_of_states_mass_mₑ": 0.7, "effective_density_of_conduction_states_at_300_K_per_cm3": 1.5e+19, "distance_to_the_next_conduction_band_of_its_spin_eV": 0.25, "hole_mass_mₑ": 2.4, "hole_masses_by_direction_mₑ": {"along b": 2.1, "along a": 2.4, "along c": 3.0}, "hole_density_of_states_mass_mₑ": 3.4, "effective_density_of_valence_states_at_300_K_per_cm3": 1.6e+20, "distance_to_the_next_valence_band_of_its_spin_eV": 0.12}, "structure": {"cell": {"a": 5.864, "b": 10.468, "c": 8.271}, "sites": [["Ca", "4e", 0, 0.25, 0.6406], ["Co", "4c", 0.25, 0.25, 0.25], ["B", "8h", 0, 0.0888, 0.1675], ["B", "8h", 0, 0.142, 0.3711], ["B", "8h", 0, 0.1659, 0.9665], ["B", "16j", 0.1599, 0.0581, 0.8387], ["B", "16j", 0.249, 0.08, 0.0456]], "relaxed_in": "r²SCAN", "starting_structure": "a calculated one from the Alexandria database"}, "ground_state": {"method": "r²SCAN", "program": "dft", "energy_above_hull_meV_per_atom": 76, "magnetic_order": "antiferromagnetic"}, "notes_on_the_results": {"notes": ["The gap of these bands, 0.23 eV, is well under HSE06's, 1.53, but HSE06 can overstate the gaps of such compounds, so either may be the nearer.", "The real crystal may be a metal, without these band edges.", "The magnetic cell is twice as large as the crystal's primitive cell. That folds the bands, so the next band can be the same one, brought from another wavevector.", "The remaining notes are on the crystal's structure and ground state.", "Calculated moments can open a gap as narrow as this crystal's in one that is really a metal, as r²SCAN's do in TaSe₂, though a real gap may also be wider."]}, "run_times": {"this_property": ["r²SCAN single point with band energies, 7 runs (64 atoms, 96 k-points, spin-polarised): from 28 s (bands at 1 k-point) to 2.1 min (bands at 320 k-points) on 16 vCPUs (AMD EPYC), summing to 9.9 min.", "BoltzTraP2, band interpolation and Boltzmann transport (64 atoms, 12 bands, 539 irreducible k-points): 10 s on 4 vCPUs (AMD EPYC).", "Together these used 2.6 vCPU-hours."]}}